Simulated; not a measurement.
{"material": "amorphous Zr₆₆Al₃₄ oxide", "nominal_atomic_percent": {"Al": 12.01, "O": 64.66, "Zr": 23.32}, "how_its_cells_were_made": "The learned potential PET-MAD-S 1.6 cooled 6 melts of about 100 atoms (starting temperature 3500 to 3900 K) at 77 to 87 K/ps, with its pressure corrected to DFT's, to 45% of their starting temperature, and then to 300 K in a few ps. VASP, in r²SCAN+rVV10 without spin, then relaxed each glass's atoms and volume at 0 K. Springs kept the hot anions from pairing. So fast a quench leaves more disorder than a real glass has, and the composition may really crystallise or unmix.", "cell": "Number 3 of 6. One cell's values scatter about the glass's.", "atoms_in_the_cell": {"Al": 12, "O": 66, "Zr": 24}, "structure": {"method": "A learned potential's quench, last relaxed in r²SCAN+rVV10 by our DFT code.", "cubic_cell_side_angstrom": 10.599, "positions_angstrom": {"Al": [[6.24, 9.0, 2.34], [5.46, 3.24, 3.95], [4.28, 1.23, 0.29], [3.89, 0.3, 3.3], [2.74, 2.69, 8.53], [0.35, 4.17, 9.86], [8.21, 5.08, 1.77], [9.25, 1.44, 9.27], [0.29, 7.88, 6.71], [8.85, 0.43, 6.8], [7.66, 4.2, 9.39], [9.31, 9.3, 4.69]], "O": [[4.19, 4.61, 9.36], [7.78, 5.85, 3.29], [2.72, 3.86, 5.89], [10.41, 9.43, 3.26], [6.91, 2.26, 4.35], [4.95, 6.67, 0.27], [9.44, 7.32, 7.63], [3.2, 0.8, 1.64], [9.55, 5.93, 1.04], [1.64, 1.85, 7.37], [1.9, 0.19, 9.48], [5.69, 0.01, 2.95], [3.09, 5.49, 1.19], [6.7, 4.13, 7.93], [4.32, 2.43, 7.71], [7.29, 8.92, 0.93], [2.14, 4.42, 3.44], [7.64, 6.18, 5.83], [4.15, 2.13, 3.76], [1.05, 8.47, 8.3], [5.11, 0.21, 9.71], [7.44, 7.34, 9.28], [10.23, 4.72, 3.27], [9.9, 8.44, 0.11], [0.41, 10.51, 1.0], [8.17, 9.41, 6.16], [3.4, 9.09, 3.3], [0.01, 2.33, 9.9], [7.03, 4.85, 0.34], [8.56, 0.45, 0.04], [5.46, 2.45, 0.89], [0.28, 9.67, 5.96], [8.4, 3.34, 2.04], [4.78, 9.06, 1.12], [8.92, 3.78, 5.35], [0.7, 2.05, 2.75], [0.39, 5.39, 6.08], [3.37, 9.92, 7.16], [5.57, 6.45, 7.48], [3.89, 8.0, 8.96], [3.04, 2.33, 10.22], [8.51, 0.92, 2.52], [5.84, 8.08, 5.57], [7.82, 9.18, 3.52], [8.99, 0.74, 5.02], [5.72, 4.15, 5.49], [7.86, 2.52, 9.77], [9.18, 2.36, 7.46], [9.84, 0.1, 8.22], [0.41, 2.44, 5.2], [9.34, 4.74, 9.13], [10.02, 7.62, 5.02], [2.36, 7.88, 0.53], [1.03, 3.8, 0.87], [1.52, 4.01, 8.51], [5.09, 0.24, 5.53], [5.39, 4.59, 2.82], [3.03, 6.08, 7.5], [5.96, 9.14, 7.94], [2.33, 0.4, 4.35], [0.9, 6.0, 10.03], [1.84, 7.01, 3.22], [7.09, 1.07, 6.93], [1.99, 7.77, 5.84], [5.59, 7.45, 2.92], [4.11, 6.23, 5.2]], "Zr": [[1.16, 9.14, 10.26], [4.11, 7.88, 6.86], [6.84, 0.16, 4.68], [0.28, 3.46, 6.87], [2.2, 2.54, 4.27], [0.99, 5.48, 1.88], [9.52, 2.41, 3.65], [6.05, 6.3, 4.49], [7.33, 7.71, 7.18], [7.38, 3.05, 6.36], [4.95, 4.61, 0.79], [1.37, 1.68, 0.8], [3.73, 7.51, 1.99], [1.44, 10.48, 7.51], [2.21, 5.7, 5.06], [5.7, 8.52, 9.99], [2.96, 6.31, 9.61], [9.4, 6.84, 9.65], [9.1, 9.73, 1.58], [7.44, 1.86, 1.04], [5.07, 0.45, 7.56], [1.58, 9.05, 4.18], [4.6, 4.7, 7.26], [9.3, 5.75, 4.73]]}}, "density": {"method": "The volume that VASP's r²SCAN+rVV10 gave after the learned potential's quench.", "known_error": "It was 4% from the measured density (root mean square) in 45 oxide glasses and dense films.", "g_per_cm3": 4.98}, "thermal_conductivity": {"method": "Calculated by the harmonic theory of Allen and Feldman, in r²SCAN+rVV10 without spin, by our plane-wave PAW DFT code. That relaxed the cell's atoms again at its volume, to 0.003 eV/Å, and found its force constants by perturbation theory, at 500 eV and Γ. They were interpolated to 4×4×4 wavevectors, with the long-ranged forces of the Born charges. A mode's diffusivity sums its couplings to the others by the heat flux, and we gave that sum's delta function a Gaussian's standard deviation of 1.2 meV, which is four spacings of the lower half of the modes. The modes have Bose–Einstein statistics, and the structure is frozen at every temperature. Anharmonicity, the long free paths of sound waves, any electrons' heat and a film's interfaces are left out.", "known_error": "It usually reads low, and it failed its check on films. For about 55 bulk oxide glasses at room temperature, it gave a median 0.8 of the measured value, and 0.65 to 1.1 for eight in ten. About a quarter of those were measured as diffusivities, which we multiplied by our own heat capacities. For 19 oxide and nitride films the median was 0.8 too, but that range was 0.5 to 1.6, and it predicted the changes between one laboratory's films no better than assuming none. In–Zn and In–Ga–Zn oxides read 0.45 to 0.75, and no oxide of Hf or Zr could be checked. Other temperatures are nearly unchecked, and the cold values can be much lower still, as Si₃N₄'s was at 100 K.", "at_300_k_w_per_m_k": 1.1, "along_x_y_and_z_at_300_k_w_per_m_k": [1.12, 1.1, 1.08], "by_temperature_w_per_m_k": {"100 K": 0.487, "150 K": 0.718, "200 K": 0.889, "250 K": 1.01, "300 K": 1.1, "400 K": 1.21, "500 K": 1.28, "600 K": 1.31}}, "dielectric_response": {"method": "Perturbation theory in r²SCAN+rVV10 by our DFT code, on a shifted 2×2×2 mesh, with the ions' part from the harmonic modes at Γ. One soft mode can dominate that part in a cell.", "known_error": "These weren't themselves checked against measurements. In 356 oxide cells both constants were a median 2% above those of a method in VASP, whose static constant erred by about 25% against measured oxides. That one was 1.6 to 1.8 times too high for five of nine films with much La or Zr, and only 0.4 to 0.6 of the four highest measured constants, those of Nb₂O₅, SrTa₂O₆, LaLuO₃ and a bismuth borate.", "electronic_dielectric_constant": 4.26, "static_dielectric_constant": 21.4, "mean_born_charges_e": {"Al": 3.02, "O": -2.38, "Zr": 5.04}}, "run_times": ["r²SCAN+rVV10 relaxation, perturbation theory with a field and Allen–Feldman sums in our DFT code (102 atoms): 492 s on 16 vCPUs (AMD EPYC)."]}